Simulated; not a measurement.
{"formula": "ZrCo4Sn6", "space_group": "I-42m", "property": "plasma frequency and Fermi velocity", "method": {"name": "r²SCAN", "program": "The DFT code and BoltzTraP2 26.3.1", "known_error": "In our tests on 28 metals, its plasma frequencies missed the measured ones by 13% in the median and were mostly too high, most of all in the magnets Fe and FeSn, at 1.7 and 2.6 times the measured."}, "notes": ["BoltzTraP2 interpolated the bands from 244 irreducible k-points. The sums over the Fermi surface are at 300 K, without spin–orbit coupling. The plasma frequency is Drude's, unscreened. All electrons are taken to have one mean free path λ, which isn't calculated. Correlations that make electrons heavier are left out.", "These are the figures of the magnetic order that is given, and can change much with that order.", "The remaining notes are on the crystal's structure and ground state.", "r²SCAN puts the magnetic metals Cr, Fe and Co too low in energy beside many of their compounds, so one that has been made can seem unstable, most of all where that element is among its competing phases. r²SCAN puts grey tin, the reference for Sn, about 0.1 eV per atom too far below white tin, the metal (against the real difference in Mehl et al., arXiv:2010.07168). So a metal's formation energy can be about 0.1 eV too high for each Sn atom, as our fit to measured intermetallics also finds, with a wide scatter. That changes its energy above the hull only where elemental Sn is a competing phase."], "caution": "The crystal's structure or ground state is in some doubt; see the notes after the results.", "values": {"plasma_frequency_eV": 2.62, "rms_fermi_velocity_1e5_m_per_s": 3.17, "resistivity_times_mean_free_path_1e-16_ohm_m2": 23.9, "lowest_plasma_frequency_eV": 2.58, "highest_plasma_frequency_eV": 2.7, "resistivity_times_mean_free_path_along_best_axis_1e-16_ohm_m2": 21.6, "resistivity_times_mean_free_path_along_worst_axis_1e-16_ohm_m2": 25.3, "spin_polarisation_of_current_percent": -1}, "structure": {"cell": {"a": 6.578, "c": 9.327}, "sites": [["Zr", "2a", 0, 0, 0], ["Co", "8i", 0.1813, 0.1813, 0.4301], ["Sn", "4c", 0, 0.5, 0], ["Sn", "8i", 0.1646, 0.1646, 0.712]], "relaxed_in": "r²SCAN", "starting_structure": "a calculated one from the Alexandria database"}, "ground_state": {"method": "r²SCAN", "program": "dft", "energy_above_hull_meV_per_atom": 131, "magnetic_order": "ferromagnetic"}, "notes_on_the_results": {"notes": ["The plasma frequency is 2.58 eV in the ab plane and 2.70 along c, with a root mean square of 2.62.", "The resistivity times λ is 25.3 × 10⁻¹⁶ Ω m² in the ab plane and 21.6 along c, with a harmonic mean of 23.9.", "The mean plasma frequency is 1.85 eV for the majority spin and 1.86 eV for the minority spin, which add in squares. In these sums the two spins have 0.20 and 0.28 states per eV and atom, with root-mean-square velocities of 3.43 and 2.97 × 10⁵ m/s. With one relaxation time, the current's spin polarisation is 1%, in favour of the minority spin.", "The remaining notes are on the crystal's structure and ground state.", "DFT often gives a metal weak moments that the real one lacks, so this one's may not be real."]}, "run_times": {"this_property": ["r²SCAN single point with band energies, 5 runs (11 atoms, 432 k-points, spin-polarised): from 27 s (bands at 40 k-points) to 84 s (bands at 320 k-points) on 16 vCPUs (AMD EPYC), summing to 4.5 min.", "BoltzTraP2, band interpolation and Boltzmann transport, 3 runs (11 atoms): from 5 s (10 bands, 40 irreducible k-points) to 5 s (11 bands, 244 irreducible k-points) on 4 vCPUs (AMD EPYC), summing to 15 s.", "Together these used 72 vCPU-minutes."]}}